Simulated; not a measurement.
{"material": "PtGa₂ with Al on 7 of 14 Ga sites", "family": "alloyed compounds of solder joints and wire bonds", "design": {"compound": "PtGa2", "pad_additive": "none", "pad_percent": 30, "solder_additive": "Al", "solder_percent": 50}, "formula": "PtGaAl", "started_from": "a measured structure of the plain compound (Wyckoff, Crystal Structures, volume 1, 1963; Crystallography Open Database 9009033)", "space_group_of_that_start": "Fm-3m", "method": "r²SCAN, at 0 K, with the cell and atoms relaxed and without spin–orbit coupling", "check_against_measurements": {"summary": "For plain compounds the change of volume passed its check against diffraction, where differences between two missed by 1.6 percentage points (root mean square, 106 crystals), or 2.1 for those of Fe and Co (19). So did an additive's effect on it in alloys without Fe or Co, missing by 0.8 in 10 series. The heat was compared with calorimetry on 52 crystals, and on 11 additions, whose effects it missed by 3.7 kJ for each mole of atoms, against a bar of 2.5, and the energy above rivals is unchecked.", "properties": {"change of volume": {"bar": "missed, with an error in an additive's effect of 1.01 percentage points in alloys with Fe or Co, the only ones that missed, against a bar of 1 and 1.7 for predicting no change", "least_change_taken_as_resolved": "2.2 percentage points"}, "heat of reaction": {"bar": "missed, with an error in a change of 11 kJ for each mole of atoms, against a bar of 8 and 27 for predicting no change", "least_change_taken_as_resolved": "11.1 kJ/mol of atoms"}}}, "warnings": "The compound is in the lowest of the ordered structures that were tried, which isn't always the one that is known, and it may form only when hot or under pressure. Most measured compounds of Cu, Ni, Fe and Co give out more heat than is calculated, so a positive heat needn't mean that one doesn't form. The rivals are the elements and a list of binary compounds, calculated in the same way, with no solid solutions or ternary compounds. Phonons aren't tested.", "volume_change_on_forming_from_the_solid_elements_percent": 2.71, "heat_of_formation_kJ_per_mole_of_atoms": -77.71, "energy_above_its_rivals_kJ_per_mole_of_atoms": 0.6, "rivals_lowest_mixture_by_shares_of_the_atoms": {"Ga": 0.111, "Pt2Al3": 0.556, "PtGa2": 0.333}, "largest_move_of_an_atom_on_relaxing_angstrom": 0.04, "largest_strain_of_the_cells_shape_percent": 0.1, "passes_the_test_of_stability": true, "test_of_stability": "On relaxing, no atom moves by over 0.6 Å and the cell's shape strains by at most 12%. The crystal also lies at most 5 kJ for each mole of atoms above its rivals, or, if the compound without additives already lies above its own rivals, at most 5 kJ more than that.", "volume_cubic_angstrom_per_atom": 17.253, "density_g_per_cm3": 9.361, "structure_before_relaxing": {"cell_angstrom": [[7.2619, 0.0, 0.0], [-1.2103, 7.1603, 0.0], [-1.2103, -1.4321, 7.0156]], "symbols": ["Pt", "Al", "Al", "Pt", "Al", "Ga", "Pt", "Al", "Al", "Pt", "Ga", "Ga", "Pt", "Ga", "Ga", "Pt", "Al", "Al", "Pt", "Ga", "Ga"], "fractional_positions": [[0.0, 0.0, 0.0], [0.10714, 0.96429, 0.67857], [0.32143, 0.89286, 0.03571], [0.42857, 0.85714, 0.71429], [0.53571, 0.82143, 0.39286], [0.75, 0.75, 0.75], [0.14286, 0.28571, 0.57143], [0.25, 0.25, 0.25], [0.46429, 0.17857, 0.60714], [0.28571, 0.57143, 0.14286], [0.39286, 0.53571, 0.82143], [0.60714, 0.46429, 0.17857], [0.71429, 0.42857, 0.85714], [0.82143, 0.39286, 0.53571], [0.03571, 0.32143, 0.89286], [0.85714, 0.71429, 0.42857], [0.96429, 0.67857, 0.10714], [0.17857, 0.60714, 0.46429], [0.57143, 0.14286, 0.28571], [0.67857, 0.10714, 0.96429], [0.89286, 0.03571, 0.32143]]}, "structure_after_relaxing": {"cell_angstrom": [[7.2361, 0.0025, 0.0023], [-1.2036, 7.149, 0.0044], [-1.2043, -1.4256, 7.002]], "symbols": ["Pt", "Al", "Al", "Pt", "Al", "Ga", "Pt", "Al", "Al", "Pt", "Ga", "Ga", "Pt", "Ga", "Ga", "Pt", "Al", "Al", "Pt", "Ga", "Ga"], "fractional_positions": [[0.00405, -0.00134, -0.00025], [0.10711, 0.96352, 0.67835], [0.32137, 0.89305, 0.03619], [0.4251, 0.85879, 0.71159], [0.53469, 0.82168, 0.39203], [0.75029, 0.75039, 0.75011], [0.14564, 0.28527, 0.5694], [0.24976, 0.249, 0.25002], [0.46351, 0.17794, 0.60604], [0.28452, 0.57399, 0.14673], [0.3916, 0.5363, 0.82026], [0.60652, 0.46501, 0.17884], [0.71446, 0.42862, 0.85761], [0.8211, 0.39292, 0.53544], [0.03704, 0.32146, 0.89418], [0.85941, 0.71478, 0.4283], [0.96525, 0.67974, 0.10802], [0.17994, 0.60795, 0.46432], [0.56729, 0.13953, 0.28655], [0.6767, 0.10676, 0.96367], [0.89462, 0.03465, 0.3226]]}, "additives_sites": "One ordered arrangement, the lowest that the learned potential PET-MAD found on relaxing candidates. It also gave the starting volume.", "unused_percentage": "Where the design's additive is \"none\", nothing is added, and the percentage beside it has no effect.", "run_times": ["search of arrangements with the learned potential PET-MAD (21 atoms): 77 s on 16 vCPUs (AMD EPYC).", "r²SCAN relaxation of the cell, 2 runs (21 atoms): 91 to 417 s each on 16 vCPUs (AMD EPYC).", "r²SCAN bands in the DFT code (21 atoms): 95 s on 16 vCPUs (AMD EPYC)."]}